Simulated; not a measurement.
{"material": "amorphous Si₀.₆Hf₀.₄O₂ on Ga₂AsP", "family": "amorphous insulators on silicon, germanium and other cubic channels", "design": {"channel": "Ga2AsP", "host": "Si", "guest": "Hf", "share": 0.4, "nitrogen": 0}, "what": "one cell of amorphous Si₀.₆Hf₀.₄O₂", "formula": "Hf14O70Si21", "method": "Quenched from the melt with the learned potential PET-MAD, which also gave the vibrations, and relaxed with its cell in r²SCAN (our DFT code). The gap with vibrations is from one snapshot, so its difference from the gap at rest is noisy. A gap is at Γ. It passes over one filled level for every 20 anions, and up to as many empty ones that are spread over fewer than ten atoms. The optical permittivity is from r²SCAN in VASP.", "check_against_measurements": {"summary": "This method failed its check, against internal photoemission from one group on 12 channels and photoemission from seven groups on silicon. Between channels, a change in the insulator's conduction edge over the channel's valence edge was 0.68 eV off (root mean square), where 0.5 was allowed and predicting no change gives 0.70. A change of insulator was 0.69 eV off for electrons, against 0.64, and 0.87 for holes, against 0.92. Without silica, both were about twice as far off as predicting no change. Against internal photoemission, the conduction edges of insulators other than silica lay 0.5 eV too low on silicon, on average, and 0.5 eV too high on germanium. Barriers for holes were 0.7 eV too high on average, and Al₂O₃'s and HfO₂'s on silicon 0.9 to 2.3 eV too high. Nine of the alloy channels weren't compared, SiGe among them. The channel's gap, which the barrier for electrons subtracts, is unchecked, as are the density, the permittivity and the bonds.", "properties": {}}, "caveats": ["By our own rule, a cell is partly crystallised if its cations' strongest Bragg peak is over half a perfect crystal's. Glassy ones have 0.15 to 0.4 of it, and some lie between.", "The hybrid's gaps of these glasses can miss those of real films by about 2 eV either way. Silica's is 9.9 eV against a measured 8.9 (Afanas'ev and Stesmans, 2000)."], "quench_ps": 13.8, "partly_crystallised": false, "density_g_cm3": 4.085, "optical_permittivity_zz": 2.503, "gap_ev": {"r2scan": 5.399, "hse06": 6.018, "dielectric_dependent_pbe0": 8.262, "dielectric_dependent_pbe0_with_vibrations": 7.915}, "cations": {"Hf": {"anions_around": 5.0, "median_bond_angstrom": 1.987}, "Si": {"anions_around": 4.0, "median_bond_angstrom": 1.623}}, "largest_force_left_ev_angstrom": 0.037, "structure_from_learned_potential": {"lattice_angstrom": [[11.942, 0.0, 0.0], [0.0, 11.942, 0.0], [0.0, 0.0, 11.942]], "sites_fractional": [["Si", 0.8834, 0.0066, 0.794], ["O", 0.1379, 0.3828, 0.9442], ["Si", 0.5162, 0.6994, 0.1485], ["Si", 0.3671, 0.5331, 0.4502], ["Hf", 0.1004, 0.4298, 0.7896], ["O", 0.2589, 0.4385, 0.7598], ["O", 0.6671, 0.4428, 0.0384], ["Si", 0.063, 0.0312, 0.9724], ["Si", 0.9782, 0.1484, 0.3739], ["O", 0.8818, 0.9423, 0.6723], ["Si", 0.5353, 0.8456, 0.9371], ["O", 0.4399, 0.5217, 0.5673], ["O", 0.4261, 0.1595, 0.0911], ["O", 0.6725, 0.9708, 0.645], ["O", 0.6278, 0.6136, 0.645], ["O", 0.83, 0.6516, 0.2519], ["O", 0.4568, 0.9197, 0.6642], ["Hf", 0.2404, 0.8179, 0.9498], ["O", 0.8637, 0.1394, 0.7656], ["O", 0.0468, 0.6429, 0.1874], ["O", 0.9543, 0.8312, 0.2664], ["Si", 0.0207, 0.6934, 0.8444], ["O", 0.0017, 0.3283, 0.1124], ["Hf", 0.7427, 0.7141, 0.7828], ["Hf", 0.7345, 0.0343, 0.0228], ["O", 0.3383, 0.1947, 0.8924], ["Si", 0.6566, 0.6985, 0.5394], ["O", 0.2289, 0.0396, 0.1805], ["O", 0.0932, 0.1704, 0.978], ["O", 0.2096, 0.2762, 0.1486], ["O", 0.5512, 0.7788, 0.5245], ["O", 0.0066, 0.6564, 0.9763], ["O", 0.1152, 0.4366, 0.2752], ["O", 0.9503, 0.3175, 0.8881], ["Hf", 0.3266, 0.2828, 0.4895], ["O", 0.5304, 0.0896, 0.5384], ["O", 0.5065, 0.5638, 0.1242], ["Si", 0.5928, 0.4616, 0.1495], ["Hf", 0.1106, 0.9317, 0.2199], ["O", 0.8306, 0.1641, 0.9782], ["O", 0.1283, 0.7784, 0.8355], ["O", 0.5673, 0.7624, 0.0389], ["Hf", 0.2592, 0.1462, 0.0628], ["Hf", 0.0893, 0.5115, 0.4175], ["O", 0.9975, 0.6457, 0.3951], ["Si", 0.7788, 0.9114, 0.59], ["O", 0.2225, 0.661, 0.0164], ["O", 0.5358, 0.096, 0.7663], ["Hf", 0.4981, 0.1415, 0.9197], ["O", 0.9847, 0.4182, 0.5055], ["O", 0.7558, 0.7709, 0.6088], ["O", 0.7922, 0.9592, 0.8829], ["O", 0.4503, 0.9191, 0.3448], ["Si", 0.0436, 0.3046, 0.5514], ["Si", 0.0977, 0.3208, 0.2111], ["O", 0.6152, 0.801, 0.8362], ["O", 0.5213, 0.3054, 0.8869], ["O", 0.0535, 0.3101, 0.6849], ["O", 0.0048, 0.999, 0.8553], ["O", 0.4126, 0.6289, 0.3711], ["Si", 0.9566, 0.6947, 0.2766], ["O", 0.0403, 0.5804, 0.7714], ["O", 0.4998, 0.4857, 0.7756], ["O", 0.1961, 0.9921, 0.9636], ["Si", 0.5412, 0.2087, 0.1524], ["Hf", 0.4804, 0.0688, 0.383], ["O", 0.4013, 0.8458, 0.9152], ["O", 0.0196, 0.0189, 0.3449], ["O", 0.7032, 0.6375, 0.4312], ["O", 0.5721, 0.9773, 0.9688], ["O", 0.3347, 0.8002, 0.5175], ["Si", 0.1002, 0.6842, 0.071], ["O", 0.6165, 0.7126, 0.2427], ["Hf", 0.3519, 0.7864, 0.3449], ["Hf", 0.3802, 0.3342, 0.7881], ["O", 0.7616, 0.9695, 0.1689], ["Hf", 0.8495, 0.966, 0.3073], ["O", 0.382, 0.4068, 0.4012], ["Si", 0.7048, 0.6246, 0.2943], ["O", 0.1986, 0.8265, 0.3078], ["O", 0.1688, 0.3182, 0.4977], ["O", 0.9004, 0.7467, 0.8104], ["Si", 0.0426, 0.2995, 0.988], ["O", 0.3884, 0.2709, 0.6422], ["O", 0.4013, 0.7564, 0.1825], ["Si", 0.4933, 0.5787, 0.6757], ["O", 0.532, 0.3418, 0.1725], ["O", 0.7445, 0.3142, 0.8241], ["O", 0.0531, 0.2299, 0.2993], ["O", 0.6697, 0.4987, 0.2566], ["O", 0.7908, 0.9216, 0.4572], ["O", 0.1223, 0.821, 0.0831], ["O", 0.624, 0.1713, 0.0481], ["Hf", 0.6444, 0.43, 0.8788], ["O", 0.9905, 0.1884, 0.5036], ["O", 0.4341, 0.6993, 0.6958], ["Si", 0.4358, 0.8013, 0.6017], ["O", 0.0037, 0.0038, 0.0887], ["O", 0.3431, 0.153, 0.3954], ["O", 0.2352, 0.5527, 0.4792], ["Si", 0.8434, 0.2327, 0.8623], ["O", 0.7276, 0.5678, 0.8416], ["O", 0.5691, 0.1445, 0.2654], ["Si", 0.5467, 0.022, 0.654], ["O", 0.8493, 0.1304, 0.338]]}, "structure_after_r2scan": {"lattice_angstrom": [[12.135, -0.134, 0.039], [-0.134, 11.858, -0.144], [0.039, -0.144, 11.893]], "sites_fractional": [["Si", 0.8832, 0.0063, 0.7948], ["O", 0.1426, 0.3819, 0.9447], ["Si", 0.514, 0.6986, 0.1485], ["Si", 0.3592, 0.5302, 0.4543], ["Hf", 0.1017, 0.4305, 0.7921], ["O", 0.2565, 0.4332, 0.754], ["O", 0.664, 0.4456, 0.0343], ["Si", 0.0624, 0.0293, 0.9757], ["Si", 0.9785, 0.1523, 0.3703], ["O", 0.8848, 0.944, 0.6696], ["Si", 0.5291, 0.8428, 0.936], ["O", 0.4392, 0.5234, 0.5657], ["O", 0.4257, 0.1568, 0.0893], ["O", 0.6796, 0.9719, 0.6425], ["O", 0.626, 0.6159, 0.6442], ["O", 0.825, 0.656, 0.2502], ["O", 0.4649, 0.9229, 0.6643], ["Hf", 0.2362, 0.8158, 0.948], ["O", 0.8652, 0.1397, 0.7705], ["O", 0.0384, 0.6394, 0.1833], ["O", 0.9563, 0.8321, 0.2619], ["Si", 0.0154, 0.6968, 0.8416], ["O", 0.0123, 0.3328, 0.1188], ["Hf", 0.7402, 0.7197, 0.7809], ["Hf", 0.7277, 0.032, 0.0193], ["O", 0.3405, 0.1936, 0.8912], ["Si", 0.655, 0.6995, 0.5385], ["O", 0.2314, 0.0403, 0.1803], ["O", 0.0946, 0.1695, 0.9827], ["O", 0.2155, 0.277, 0.1513], ["O", 0.5515, 0.7774, 0.5234], ["O", 0.9962, 0.6677, 0.975], ["O", 0.1281, 0.4431, 0.2803], ["O", 0.9525, 0.3161, 0.8988], ["Hf", 0.3282, 0.2728, 0.4982], ["O", 0.5429, 0.0896, 0.5362], ["O", 0.504, 0.5618, 0.1223], ["Si", 0.5894, 0.4618, 0.1459], ["Hf", 0.1149, 0.9327, 0.2248], ["O", 0.8262, 0.1622, 0.9822], ["O", 0.123, 0.7827, 0.8342], ["O", 0.5616, 0.7626, 0.0384], ["Hf", 0.2611, 0.1454, 0.0621], ["Hf", 0.0905, 0.5251, 0.4173], ["O", 0.9912, 0.6514, 0.3934], ["Si", 0.7839, 0.9137, 0.5851], ["O", 0.2094, 0.6555, 0.0069], ["O", 0.5482, 0.1003, 0.7649], ["Hf", 0.498, 0.1436, 0.9157], ["O", 0.0059, 0.4152, 0.5006], ["O", 0.7558, 0.7733, 0.6042], ["O", 0.789, 0.9546, 0.8786], ["O", 0.4554, 0.9149, 0.3464], ["Si", 0.0454, 0.2984, 0.5556], ["Si", 0.1075, 0.3245, 0.2157], ["O", 0.6089, 0.7974, 0.835], ["O", 0.5214, 0.3085, 0.8851], ["O", 0.0381, 0.3145, 0.6895], ["O", 0.0003, 0.9985, 0.8597], ["O", 0.4006, 0.6244, 0.3707], ["Si", 0.9517, 0.6955, 0.2738], ["O", 0.0408, 0.5796, 0.774], ["O", 0.4985, 0.4887, 0.7752], ["O", 0.1929, 0.9905, 0.9628], ["Si", 0.5397, 0.2073, 0.1496], ["Hf", 0.4886, 0.0667, 0.3826], ["O", 0.3969, 0.8409, 0.9159], ["O", 0.0202, 0.0225, 0.3439], ["O", 0.6996, 0.6375, 0.4288], ["O", 0.5671, 0.9761, 0.9658], ["O", 0.3379, 0.8009, 0.5207], ["Si", 0.0929, 0.684, 0.068], ["O", 0.6141, 0.7137, 0.2418], ["Hf", 0.3502, 0.7852, 0.3471], ["Hf", 0.3796, 0.3378, 0.7914], ["O", 0.7604, 0.966, 0.1622], ["Hf", 0.8523, 0.9665, 0.2978], ["O", 0.3662, 0.4011, 0.4066], ["Si", 0.701, 0.6271, 0.2915], ["O", 0.2001, 0.8288, 0.3127], ["O", 0.1732, 0.2809, 0.522], ["O", 0.8992, 0.7466, 0.8018], ["Si", 0.0478, 0.2998, 0.9925], ["O", 0.3994, 0.2701, 0.6474], ["O", 0.4002, 0.7521, 0.1848], ["Si", 0.4928, 0.5805, 0.6757], ["O", 0.5293, 0.3413, 0.17], ["O", 0.7504, 0.3171, 0.8305], ["O", 0.0599, 0.236, 0.305], ["O", 0.6658, 0.4997, 0.2529], ["O", 0.7966, 0.9251, 0.4516], ["O", 0.1273, 0.8193, 0.0879], ["O", 0.6212, 0.1722, 0.0437], ["Hf", 0.6456, 0.4313, 0.8745], ["O", 0.9768, 0.1906, 0.5022], ["O", 0.4352, 0.7014, 0.6966], ["Si", 0.4393, 0.8023, 0.6024], ["O", 0.0077, 0.0007, 0.0941], ["O", 0.3522, 0.1437, 0.4006], ["O", 0.2313, 0.5535, 0.4912], ["Si", 0.8444, 0.2339, 0.8693], ["O", 0.7244, 0.5737, 0.8384], ["O", 0.5702, 0.144, 0.2608], ["Si", 0.5572, 0.0239, 0.6518], ["O", 0.8549, 0.1327, 0.3231]]}, "run_times": ["r²SCAN and HSE06 on the channel's crystal in our DFT code (8 atoms): 49 s on 16 vCPUs (AMD EPYC).", "melt, quench and vibrations of the glass with PET-MAD, 6 runs (105 atoms): 2,410 to 2,754 s each on 4 vCPUs (AMD EPYC).", "r²SCAN relaxation of the glass in our DFT code, 6 runs (105 atoms): 123 to 707 s each on 16 vCPUs (AMD EPYC, Intel Xeon).", "levels of the glass in our DFT code, once with HSE06 and twice with dielectric-dependent PBE0, 6 runs (105 atoms): 325 to 522 s each on 16 vCPUs (AMD EPYC).", "melt and quench of the insulator on the channel with PET-MAD, 10 runs (235 atoms): 543 to 1,776 s each on 16 vCPUs (AMD EPYC, Intel Xeon).", "r²SCAN relaxation of the stack in our DFT code, 10 runs (235 atoms): 222 to 761 s each on 16 vCPUs (AMD EPYC, Intel Xeon)."]}